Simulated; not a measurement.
{"formula": "SiAsSe3", "space_group": "R-3", "property": "band gap under pressure", "method": {"name": "r²SCAN+rVV10, from cells of slightly less and more volume with the shape and atoms relaxed, at 0 K", "program": "dft", "known_error": "In our tests of r²SCAN on nine mostly stiff crystals without moments, the gap's dE/d ln V was on average 1.0 eV from the measured one and its dE/dP 7 meV per GPa, though a soft crystal's error per GPa can be many times that."}, "notes": ["Its molecules, chains or layers are only weakly bound to one another, so the modulus, and any slope per GPa, is rough.", "The remaining notes are on the crystal's structure and ground state.", "The gap in r²SCAN+rVV10 is typically 20 to 30% too narrow, by our tests."], "caution": "The crystal's structure or ground state is in some doubt; see the notes after the results.", "structure": {"cell": {"a": 6.425, "c": 21.658}, "sites": [["As", "6c", 0, 0, 0.1943], ["Si", "6c", 0, 0, 0.447], ["Se", "18f", -0.0115, 0.3287, 0.5893]], "relaxed_in": "r²SCAN+rVV10", "starting_structure": "a guess, made by putting other elements into a known structure and scaling its cell"}, "values": {"gap_slope_with_pressure_meV_per_GPa": -356, "gap_slope_with_log_volume_eV": 4.26, "least_direct_gap_slope_with_log_volume_eV": 5.49, "hydrostatic_bulk_modulus_GPa": 11.9}, "ground_state": {"method": "r²SCAN+rVV10", "program": "dft", "energy_above_hull_meV_per_atom": 66, "band_gap_eV": 1.37, "magnetic_order": "none"}, "notes_on_the_results": {"notes": ["With 2% less and more volume (steps of 0.02 in ln V), and the shape and atoms relaxed, the pressure changes by +0.25 and −0.22 GPa, which is a bulk modulus of 11.9 GPa. Each 1% of volume changes a by 0.08% and c by 0.84%.", "The r²SCAN+rVV10 gap changes by −83 meV when squeezed and by +87 meV when stretched, so dE/d ln V is 4.26 eV and dE/dP is −356.3 meV per GPa.", "The least direct gap changes by −110 meV when squeezed and by +109 meV when stretched, so its dE/d ln V is 5.49 eV and its dE/dP is −459.4 meV per GPa.", "The remaining notes are on the crystal's structure and ground state.", "The crystal's relaxation moved far from the starting structure."]}, "run_times": {"this_property": ["r²SCAN+rVV10 relaxation in a fixed cell, 5 runs (10 atoms, 196 k-points): from 10 s (1 step) to 15 s (4 steps) on 16 vCPUs (AMD EPYC), summing to 65 s.", "r²SCAN+rVV10 single point with band energies, 3 runs (10 atoms, bands at 38 k-points): from 10 s (50 k-points) to 10 s (36 k-points) on 4 vCPUs (AMD EPYC), summing to 30 s.", "Together these used 19 vCPU-minutes."]}}